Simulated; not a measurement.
{"formula": "GdTa0.375Nb0.625O4", "space_group": "C2/c", "property": "random alloy", "of": {"alloy": "GdTa1-xNbxO4", "x": 0.625}, "method": {"name": "r²SCAN on a special quasirandom cell of 96 atoms, at 0 K and without the entropy of mixing; the gap is HSE06's without spin–orbit coupling, from that cell's highest filled level to its lowest empty one", "program": "The DFT code, and icet 4.0 for the arrangement", "known_error": "In our tests on 35 oxides of early transition metals to which it gave over 4 eV, HSE06's gap was always wider than the measured one, mostly an edge of absorption, by 1.0 eV on average."}, "notes": ["The gap is that of one small arrangement, whose outermost levels may lie on a few atoms, so it can differ in a larger cell.", "In our tests two codes' mixing energies differed by up to 1.3 meV per atom, which here would be 0.03 eV in the interaction parameter.", "r²SCAN can choose the wrong magnetic order for an end member, or give one to a crystal that really has none.", "The distances are means over each shared site's 4 nearest atoms."], "values": {"band_gap_eV": 5.3, "mixing_energy_meV_per_atom": 0.4, "interaction_parameter_eV_per_shared_site": 0.009, "formation_energy_eV_per_atom": -3.448, "net_spin_moment_μB_per_atom": 0.0, "mean_sizes_of_spin_moments_in_atomic_spheres_μB": {"Gd": 6.88}, "density_g_per_cm3": 7.58, "volume_Å3_per_atom": 12.67, "volume_above_vegards_law_percent": -0.1, "mean_nearest_neighbour_distances_Å": {"Ta–O": 1.9, "Nb–O": 1.89}}, "structure": {"cell": {"a": 7.104, "b": 11.107, "c": 5.108, "beta": 131.03}, "sites": [["Gd", "4e", 0, 0.1298, 0.25], [{"Ta": 0.375, "Nb": 0.625}, "4e", 0, 0.6042, 0.25], ["O", "8f", 0.1558, 0.2913, 0.6607], ["O", "8f", 0.2424, 0.4679, 0.2018]], "relaxed_in": "r²SCAN", "starting_structure": "one between the relaxed GdTaO4 and GdNbO4, both begun in the structure of GdTaO4, which is a calculated one from the Materials Project"}, "ground_state": {"method": "r²SCAN", "program": "dft", "energy_above_hull_meV_per_atom": 2}, "notes_on_the_results": {"notes": ["The cell's spins were started in the antiferromagnetic order that was found for GdNbO4. No other start was tried, so a lower state may exist, and a real alloy's spins may be disordered. The mixing energy is taken from each end member's own lowest state, which for GdTaO4 is antiferromagnetic.", "The structure is the supercell's average, in GdTaO4's symmetry, and the atoms lie up to 0.04 Å from its sites. A learned potential took the relaxation's first steps, and DFT finished it.", "The formation energy is relative to ferromagnetic hcp Gd, bcc Nb, bcc Ta and O₂ molecules."]}, "run_times": {"this_property": ["r²SCAN single point, 8 runs (spin-polarised): from 6 s (12 atoms, 60 k-points) to 31 s (12 atoms, 288 k-points) on 4 vCPUs (AMD EPYC), summing to 2.1 min.", "r²SCAN single point, 7 runs (spin-polarised): from 7 s to 9 s (both of those: 24 atoms, 30 k-points, light settings) on 16 vCPUs (AMD EPYC), summing to 55 s.", "r²SCAN relaxation (12 atoms, 60 k-points, spin-polarised, 6 steps): 34 s on 4 vCPUs (Intel Xeon Platinum 8488C).", "r²SCAN single point with band energies, 4 runs (12 atoms, spin-polarised): from 13 s (45 k-points, bands at 13 k-points) to 1.9 min (288 k-points, bands at 27 k-points) on 4 vCPUs, summing to 3.7 min.", "r²SCAN+SOC single point with band energies (12 atoms, 45 k-points, bands at 13 k-points): 3.8 min on 4 vCPUs (Intel Xeon 6975P-C).", "The learned potential PET-OMat, first guess at the structure, which DFT may not use (12 atoms): 6 s on 4 vCPUs (AMD EPYC).", "r²SCAN single point, 7 runs (spin-polarised): from 12 s (12 atoms, 60 k-points, light settings) to 25 s (24 atoms, 30 k-points, light settings) on 4 vCPUs (Intel Xeon), summing to 2.1 min.", "r²SCAN single point, 9 runs (spin-polarised): from 8 s (24 atoms, 30 k-points, light settings) to 10 min (96 atoms, 48 k-points) on 16 vCPUs (Intel Xeon), summing to 12 min.", "r²SCAN relaxation, 2 runs (spin-polarised): 14 s (12 atoms, 60 k-points, 7 steps) and 3.3 min (96 atoms, 8 k-points, 6 steps) on 16 vCPUs (Intel Xeon).", "r²SCAN single point with band energies, 5 runs (spin-polarised): from 25 s (12 atoms, 256 k-points, bands at 27 k-points) to 18 min (96 atoms, 48 k-points, bands at 49 k-points) on 16 vCPUs (Intel Xeon), summing to 30 min.", "The learned potential PET-OMat, relaxations of the shaken end members, with the choice of their supercell (96 atoms): 45 s on 4 vCPUs (AMD EPYC).", "icet and the learned potential PET-OMat, search for a special quasirandom structure, and its relaxation to start DFT from (96 atoms): 52 s on 4 vCPUs (AMD EPYC).", "HSE06 single point with band energies (96 atoms, 4 k-points, bands at 2 k-points, spin-polarised): 7.9 min on 32 vCPUs (Intel Xeon).", "Together these used 17 vCPU-hours.", "Of these, the runs added for a random alloy's supercell (methods run: r²SCAN, a learned potential, HSE06) used 17 vCPU-hours.", "A calculation may also rest on runs that weren't added for it.", "Its runs, timed or not, include those on its pure end members."]}}